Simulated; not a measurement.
{"formula": "W2Ru3Ga", "space_group": "P4/mmm", "property": "Bader charges", "method": {"name": "r²SCAN, with Bader's analysis of the density", "program": "our DFT code", "known_error": "In our tests on over 100 crystals, our DFT code's and VASP's mean charges of an element differed by 0.01 e in the median, and by about 0.3 e at most, in perchlorates, where our DFT code's match a calculation with all the electrons."}, "notes": ["A Bader charge is not an oxidation state: in a salt it's usually smaller, and in an alloy it also counts how the atoms share the space.", "Our own script averages the atoms' charges, and gives any maximum of the density on a bond between two like atoms of a non-metal or metalloid to those atoms.", "Electrons between the atoms, as in an electride, count as an atom's unless the density has a maximum there.", "The values leave out spin–orbit coupling."], "values": {"mean_charges_e": {"W": 0.71, "Ru": -0.63, "Ga": 0.47}, "mean_basin_volumes_Å3": {"W": 14.0, "Ru": 15.6, "Ga": 10.9}}, "structure": {"cell": {"a": 2.89, "c": 10.28}, "sites": [["W", "2g", 0, 0, 0.1772], ["Ru", "1c", 0.5, 0.5, 0], ["Ru", "2h", 0.5, 0.5, 0.344], ["Ga", "1b", 0, 0, 0.5]], "relaxed_in": "r²SCAN", "starting_structure": "a calculated one from the Alexandria database"}, "ground_state": {"method": "r²SCAN", "program": "our DFT code", "energy_above_hull_meV_per_atom": 74, "magnetic_order": "none"}, "run_times": {"this_property": ["Our DFT code, r²SCAN single point with Bader charges (6 atoms, 972 k-points): 17 s on 4 vCPUs (AMD EPYC)."]}}